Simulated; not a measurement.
{"formula": "Ba8AuSn2", "space_group": "C2/m", "property": "a calculation that gave no result", "of": {"calculation": "small strains"}, "method": {"name": "small strains, for the crystal as relaxed in r²SCAN", "program": "The DFT code for the ground state"}, "notes": ["The remaining notes are on the crystal's structure and ground state.", "r²SCAN can give a metal moments that are too large, or that the real one lacks, and can choose the wrong order."], "caution": "The crystal's structure or ground state is in some doubt; see the notes after the results.", "structure": {"cell": {"a": 21.782, "b": 5.81, "c": 8.062, "beta": 103.86}, "sites": [["Ba", "4i", 0.0912, 0, 0.4361], ["Ba", "4i", 0.1567, 0, 0.9592], ["Ba", "4i", 0.2884, 0, 0.6957], ["Ba", "4i", 0.4694, 0, 0.199], ["Au", "2a", 0, 0, 0], ["Sn", "4i", 0.3101, 0, 0.2756]], "relaxed_in": "r²SCAN", "starting_structure": "a calculated one from the Alexandria database"}, "ground_state": {"method": "r²SCAN", "program": "dft", "energy_above_hull_meV_per_atom": 55, "magnetic_order": "ferromagnetic", "kind_of_order_is_decided_in_this_method": false}, "notes_on_the_results": {"notes": ["A strained cell's electrons did not reach self-consistency.", "The remaining notes are on the crystal's structure and ground state.", "The magnetic order is undecided, since a rougher run with opposed spins, which are slight within the atomic spheres, ended near or below parallel spins and wasn't followed up.", "A distortion to a lower symmetry shifts atoms by up to 0.05 Å, which is averaged out in the structure that is given."]}, "run_times": {"this_calculation": ["r²SCAN relaxation in a fixed cell for the elastic constants, 6 runs (11 atoms, 700 k-points, spin-polarised): from 5.5 min (5 steps) to 27 min (4 steps) on 16 vCPUs, summing to 81 min.", "r²SCAN relaxation in a fixed cell for the elastic constants, with its SCF unconverged, 13 runs (11 atoms, 700 k-points, spin-polarised): 22 min to 3.2 h each on 16 vCPUs, summing to 14 h.", "r²SCAN relaxation in a fixed cell for the elastic constants, 5 runs (11 atoms, 700 k-points, spin-polarised): from 53 min (7 steps) to 5.1 h (6 steps) on 16 vCPUs, summing to 15 h.", "r²SCAN single point for the elastic constants (11 atoms, 700 k-points, spin-polarised): 11 min on 16 vCPUs (Intel Xeon).", "Together these used 502 vCPU-hours."]}}